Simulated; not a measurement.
{"formula": "Zr3Rh2Sn3", "space_group": "P-62m", "property": "electric field gradients and quadrupole couplings", "method": {"name": "r²SCAN", "program": "dft", "known_error": "In our tests on 74 crystals, 83 quadrupole couplings of various elements lay typically 10% from the measured ones, and within 25% four times in five, though small ones can be far off."}, "notes": ["The gradients are for atoms at rest. Vzz is the tensor's principal value of largest size. A coupling is the size of eQVzz/h, for the isotope's tabulated quadrupole moment Q (Stone, IAEA, INDC(NDS)-0833, 2021).", "Spin–orbit coupling is left out, which can move the gradients at and beside Sn. In our tests it moved some heavy elements' by next to nothing, and Bi's in Bi₂Se₃ by over half."], "caution": "Some of these results are doubtful; see the notes after them.", "values": {"sites": {"Zr": {"Vzz_1e21_V_per_m2": 7.72, "asymmetry": 0.25, "Vzz_axis": "at right angles to c", "isotope": "91Zr", "quadrupole_coupling_size_MHz": 32.8, "highest_NQR_line_MHz": 9.73}, "Rh": {"Vzz_1e21_V_per_m2": 4.93, "asymmetry": 0.0}, "Sn": {"Vzz_1e21_V_per_m2": -10.5, "asymmetry": 0.34}}}, "structure": {"cell": {"a": 7.468, "c": 3.341}, "sites": [["Zr", "3f", 0.3961, 0, 0], ["Rh", "2d", "1/3", "2/3", 0.5], ["Sn", "3g", 0.747, 0, 0.5]], "relaxed_in": "r²SCAN", "starting_structure": "a calculated one from the Alexandria database"}, "ground_state": {"method": "r²SCAN", "program": "dft", "energy_above_hull_meV_per_atom": 89, "magnetic_order": "none"}, "notes_on_the_results": {"notes": ["At Rh and Sn, a coarser mesh of k-points may change the gradient by up to a quarter, or by 0.04 × 10²¹ V/m² where it is small."]}, "run_times": {"this_property": ["r²SCAN single point with electric field gradients (8 atoms, 2,904 k-points): 18 s on 16 vCPUs (AMD EPYC).", "r²SCAN single point with electric field gradients (8 atoms, 1,539 k-points): 43 s on 4 vCPUs (Intel Xeon).", "Together these used 7.7 vCPU-minutes."]}}